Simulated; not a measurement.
{"formula": "RhPtSn2", "space_group": "Pmc2_1", "property": "plasma frequency and Fermi velocity", "method": {"name": "r²SCAN", "program": "The DFT code and BoltzTraP2 26.3.1", "known_error": "In our tests on 28 metals, its plasma frequencies missed the measured ones by 13% in the median and were mostly too high, most of all in the magnets Fe and FeSn, at 1.7 and 2.6 times the measured."}, "notes": ["BoltzTraP2 interpolated the bands from 564 irreducible k-points. The sums over the Fermi surface are at 300 K, without spin–orbit coupling. The plasma frequency is Drude's, unscreened. All electrons are taken to have one mean free path λ, which isn't calculated. Correlations that make electrons heavier are left out."], "structure": {"cell": {"a": 3.987, "b": 6.672, "c": 5.774}, "sites": [["Rh", "2a", 0, 0.0373, 0], ["Pt", "2b", 0.5, 0.4582, 0.0128], ["Sn", "2a", 0, 0.3294, 0.3071], ["Sn", "2b", 0.5, 0.1516, 0.7132]], "relaxed_in": "r²SCAN", "starting_structure": "a calculated one from the Open Quantum Materials Database"}, "values": {"plasma_frequency_eV": 4.08, "rms_fermi_velocity_1e5_m_per_s": 7.19, "resistivity_times_mean_free_path_1e-16_ohm_m2": 22.5, "lowest_plasma_frequency_eV": 3.13, "highest_plasma_frequency_eV": 5.18, "resistivity_times_mean_free_path_along_best_axis_1e-16_ohm_m2": 15.0, "resistivity_times_mean_free_path_along_worst_axis_1e-16_ohm_m2": 37.7}, "ground_state": {"method": "r²SCAN", "program": "dft", "energy_above_hull_meV_per_atom": 19, "magnetic_order": "none"}, "notes_on_the_results": {"notes": ["The plasma frequency is 5.18 eV along a, 3.65 along b and 3.13 along c, with a root mean square of 4.08. On their own k-mesh, these sums have 0.24 states per eV and atom at the Fermi level.", "The resistivity times λ is 15.0 × 10⁻¹⁶ Ω m² along a, 25.0 along b and 37.7 along c, with a harmonic mean of 22.5.", "The remaining notes are on the crystal's structure and ground state.", "The crystal lies 19 meV per atom above another structure of this formula, one built by analogy with a form of IrPtSn₂, in space group P-3m1."]}, "run_times": {"this_property": ["r²SCAN single point with band energies (8 atoms, 280 k-points, bands at 96 k-points): 25 s on 4 vCPUs (AMD EPYC).", "r²SCAN single point with band energies, 4 runs (8 atoms, 280 k-points): from 14 s (bands at 236 k-points) to 21 s (bands at 320 k-points) on 16 vCPUs (AMD EPYC), summing to 74 s.", "BoltzTraP2, band interpolation and Boltzmann transport, 3 runs (8 atoms, 6 bands): from 11 s (236 irreducible k-points) to 14 s (96 irreducible k-points) on 4 vCPUs (AMD EPYC), summing to 36 s.", "Together these used 24 vCPU-minutes."]}}